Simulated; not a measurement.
{"formula": "Y4PdC2", "space_group": "Cmcm", "property": "Bader charges", "method": {"name": "r²SCAN, with Bader's analysis of the density", "program": "our DFT code", "known_error": "In our tests on over 100 crystals, our DFT code's and VASP's mean charges of an element differed by 0.01 e in the median, and by about 0.3 e at most, in perchlorates, where our DFT code's match a calculation with all the electrons."}, "notes": ["Sites are numbered by element in the order of the structure's list, and are given only where an element's atoms differ by 0.05 e or more.", "A Bader charge is not an oxidation state: in a salt it's usually smaller, and in an alloy it also counts how the atoms share the space.", "Our own script averages the atoms' charges, and gives any maximum of the density on a bond between two like atoms of a non-metal or metalloid to those atoms.", "Electrons between the atoms, as in an electride, count as an atom's unless the density has a maximum there."], "caution": "The crystal's structure or ground state is in some doubt; see the notes after the results.", "values": {"mean_charges_e": {"Y": 1.62, "Pd": -1.91, "C": -2.29}, "charges_of_unlike_sites_e": {"Y1": 1.79, "Y2": 1.42, "Y3": 1.63}, "mean_basin_volumes_Å3": {"Y": 16.7, "Pd": 33.5, "C": 21.3}}, "structure": {"cell": {"a": 3.686, "b": 12.134, "c": 12.781}, "sites": [["Y", "4a", 0, 0, 0], ["Y", "4c", 0, 0.4348, 0.25], ["Y", "8f", 0, 0.2658, 0.6063], ["Pd", "4c", 0, 0.1126, 0.25], ["C", "8f", 0, 0.3644, 0.0627]], "relaxed_in": "r²SCAN", "starting_structure": "a calculated one from the Alexandria database"}, "ground_state": {"method": "r²SCAN", "program": "our DFT code", "energy_above_hull_meV_per_atom": 79, "magnetic_order": "ferromagnetic", "kind_of_order_is_decided_in_this_method": false}, "notes_on_the_results": {"notes": ["The remaining notes are on the crystal's structure and ground state.", "The magnetic order is undecided, since a rougher run with opposed spins, which are slight within the atomic spheres, ended near or below parallel spins and wasn't followed up. DFT often gives a metal weak moments that the real one lacks, so this one's may not be real."]}, "run_times": {"this_property": ["Our DFT code, r²SCAN single point with Bader charges (14 atoms, 324 k-points, spin-polarised): 80 s on 16 vCPUs (Intel Xeon)."]}}